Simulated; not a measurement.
{"formula": "K3NdSm2Te6", "space_group": "C2/m", "property": "refractive index and optical absorption", "method": {"name": "r²SCAN+rVV10 by independent particles, moved to HSE06's gap, without excitons, local fields, phonons or spin–orbit coupling", "program": "our DFT code", "known_error": "We have no test with 4f electrons held in the core, and in our tests on 54 other crystals with direct gaps over 1.2 eV, it missed the refractive index measured below the gap by 3% on average."}, "notes": ["If p, d or f levels of Te form a band edge, spin–orbit coupling mixes them, which can brighten a weak or forbidden transition, though not one that parity forbids, and can shrink the spread between polarisations. The 4f electrons of Nd and Sm are held in the core, so every transition from or to them is missing, and the real crystal can absorb light below these onsets.", "The onsets share the error of HSE06's gap. In our tests on six semiconductors with 4f electrons in the core, HSE06's gap was narrower than the measured one, mostly an edge of absorption, by 0.35 eV on average and by up to 0.6.", "Coordinates of k are in the reciprocal axes of the conventional cell.", "The remaining notes are on the crystal's structure and ground state.", "Nd and Sm are calculated as trivalent, with their 4f electrons held in the core, so those moments and levels are left out. Their PAW files are pslibrary's, regenerated with an added f projector that was set by agreement with VASP.", "Sm's empty 4f level may really lie below the conduction band, and narrow the gap.", "The gap in r²SCAN+rVV10 is typically 20 to 30% too narrow, by our tests.", "With spin–orbit coupling a gap in r²SCAN+rVV10 is usually too narrow, so it needn't be nearer the real one than the gap without.", "The ground state's values with spin–orbit coupling are our DFT code's without it, plus the changes that VASP finds in r²SCAN, since our DFT code can't add it with our PAW files that hold 4f electrons in the core."], "caution": "Some of these results are doubtful; see the notes after them.", "structure": {"cell": {"a": 7.877, "b": 13.644, "c": 8.524, "beta": 107.94}, "sites": [["K", "2a", 0, 0, 0], ["K", "4g", 0, 0.3343, 0], ["Nd", "2d", 0, 0.5, 0.5], ["Sm", "4h", 0, 0.1668, 0.5], ["Te", "4i", 0.2358, 0, 0.7164], ["Te", "8j", 0.2404, 0.3319, 0.7168]], "relaxed_in": "r²SCAN+rVV10", "starting_structure": "a calculated one from the Alexandria database"}, "values": {"refractive_index_at_long_wavelengths": 2.51, "electronic_permittivity": 6.31, "refractive_index_at_589_nm": 2.85, "refractive_index_at_589_nm_by_polarisation": {"perpendicular to the ab plane": 2.61, "along b": 2.96, "along a": 2.96}, "birefringence_at_long_wavelengths": 0.185, "birefringence_at_589_nm": 0.347, "abbe_number": null, "onset_of_direct_absorption_at_1_per_μm_eV": 2.69, "onset_above_band_gap_eV": 0.83, "onset_of_direct_absorption_at_10_per_μm_eV": 2.81, "direct_absorption_at_589_nm_per_μm": 0, "efficiency_of_an_ideal_solar_cell_0.5_μm_thick_by_direct_absorption_percent": 5.9}, "ground_state": {"method": "r²SCAN+rVV10", "program": "our DFT code", "energy_above_hull_meV_per_atom": 0, "magnetic_order_without_4f_moments": "none"}, "notes_on_the_results": {"notes": ["Every transition is moved up by 0.40 eV, which makes the least direct gap 2.46 eV, as in HSE06. The band gap in HSE06 is 1.86 eV, and without phonons nothing is absorbed between the two.", "The transition across r²SCAN+rVV10's least direct gap, at a point near k = (0, 0.84, 0), is forbidden or nearly so: its Kane energy 2|p|²/m is under 0.01 eV. The first transition at that point whose mean Kane energy is 1 eV or more lies 0.41 eV higher.", "Some polarisation reaches 1 per μm at 2.68 eV, and at 2.81 eV all of them do, a spread of 0.13 eV. The first polarisation lies along a and the last perpendicular to the ab plane, 89° apart.", "Up to 9 eV, the mean ε₂, smoothed by 0.1 eV, has peaks of 12 at 3.1 eV and 9.4 at 5.3 eV.", "The mean index rises by 0.4769 from 656 to 486 nm, for an Abbe number of 3.9, which doesn't count, since the crystal absorbs at or near those wavelengths.", "Sunlight (AM1.5G) offers 17.9 mA/cm² above the band gap of 1.86 eV, of which a film 500 nm thick on a mirror, with no reflection at its front, absorbs 4.2 by direct transitions. With only the radiative loss of a perfect absorber with that gap, a film's efficiency would be 5.9%. With so indirect a gap a real film also absorbs with a phonon's help, as silicon does, and could be far more efficient.", "Spin–orbit coupling, which is left out, narrows the least direct gap by an estimated 0.12 eV, and may move the onsets by as much. A solar cell's efficiency could be far from this one.", "The remaining notes are on the crystal's structure and ground state.", "The ground state's band edges weren't searched for again with spin–orbit coupling, so its gap with that may be too wide."]}, "run_times": {"this_property": ["Our DFT code, HSE06 single point with band energies (12 atoms, 36 k-points, bands at 6 k-points): 2.8 min on 32 vCPUs (Intel Xeon).", "Our DFT code, r²SCAN+rVV10 single point with independent-particle optics (12 atoms, 36 k-points, 167 bands, k·p interpolation between the k-points): 2.5 min on 4 vCPUs (Intel Xeon).", "Our DFT code, r²SCAN+rVV10 single point with independent-particle optics (12 atoms, 36 k-points, 1 k-point for the optics, 40 empty bands): 65 s on 4 vCPUs (Intel Xeon).", "Together these used 1.7 vCPU-hours."]}}